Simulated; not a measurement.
{"formula": "Ti3GaN", "space_group": "Cmcm", "property": "electron–phonon coupling and superconductivity", "method": {"name": "Harmonic phonons and their coupling to the electrons by linear response in r²SCAN, without spin–orbit coupling, and then the isotropic Eliashberg equations, with an assumed μ* of 0.13, the conventional value (arXiv:cond-mat/9604124), which we take at the phonons' root mean square energy", "program": "dft", "known_error": "In our tests on 39 superconductors it gave 0.3 to 5.5 times the measured transition temperature, and typically 1.3 times, on 20 its λ was typically 1.5 times the value inferred from experiment, and a few metals that hardly superconduct, or don't, got transitions of up to 12 K."}, "notes": ["The mesh of phonons stands for a supercell 12 Å wide. The electrons' smearing of 0.4 eV, with which the phonons were calculated, can hide a weak charge-density wave. For the sums over the Fermi surface, the phonons and their coupling were interpolated onto a much denser mesh.", "A transition temperature of zero means that none was found down to 0.1 K.", "Our own script gets the gap at 0 K, which is Δ and not 2Δ, from the isotropic transition by Mitrović's fit, the coherence length from that gap, and the penetration depth from λ and the plasma energy, as means over directions for a crystal without defects."], "caution": "Some of these results are doubtful; see the notes after them.", "values": {"electron_phonon_coupling_lambda": 0.37, "lambda_by_the_element_that_moves": {"Ti": 0.25, "Ga": 0.09, "N": 0.03}, "three_lowest_branches_share_of_lambda_percent": 16, "most_strongly_coupled_share_of_the_zone_that_gives_half_of_lambda_percent": 43, "superconducting_temperature_K": 0.27, "superconducting_temperature_at_other_mu_star_K": {"0.10": 0.76, "0.16": 0}, "superconducting_temperature_anisotropic_K": 0.32, "superconducting_temperature_by_mcmillans_formula_K": 0.31, "superconducting_temperature_by_allen_and_dynes_formula_K": 0.31, "superconducting_gap_meV": 0.041, "london_penetration_depth_nm": 62, "coherence_length_nm": 1300, "sommerfeld_coefficient_with_phonon_enhancement_mJ_per_K2_per_mol_of_formula_units": 9.1, "states_of_both_spins_at_fermi_level_per_eV_per_atom": 0.56, "plasma_energy_eV": 3.7, "root_mean_square_fermi_speed_1e6_m_per_s": 0.36, "coupling_weighted_logarithmic_mean_phonon_energy_meV": 27, "coupling_weighted_root_mean_square_phonon_energy_meV": 33, "lambda_times_mean_square_phonon_energy_meV2": 410, "phonon_energy_below_which_half_of_lambda_lies_meV": 29, "highest_phonon_energy_meV": 74}, "structure": {"cell": {"a": 3.091, "b": 10.601, "c": 8.263}, "sites": [["Ti", "4c", 0, 0.0416, 0.25], ["Ti", "8f", 0, 0.3745, 0.0415], ["Ga", "4c", 0, 0.7472, 0.25], ["N", "4a", 0, 0, 0]], "relaxed_in": "r²SCAN", "starting_structure": "a calculated one, made by putting other elements into a structure from the Materials Project or the Crystallography Open Database and relaxing it with the learned potential PET-OMat"}, "ground_state": {"method": "r²SCAN", "program": "dft", "energy_above_hull_meV_per_atom": 0, "magnetic_order": "none"}, "notes_on_the_results": {"notes": ["The anisotropic transition temperature is from equations that let the gap vary over the Fermi surface, and follow the density of states away from the Fermi level. At a quarter of that temperature, the middle 90% of the states at the Fermi level have gaps of 0.033 to 0.058 meV, a spread of 53% of their mean. With a transition under 1 K, that spread is unsure, and isn't among the values.", "With an eighth of the points on the mesh for the Fermi surface, λ comes out within 1%, and the transition within 0.1 K. The full mesh's density of states is within 3% of the converged one. The phonons' own mesh wasn't refined. At q = (0, 0, 0.5), q = (0, 1, 0.5) and q = (0.5, 0.5, 0) in the reciprocal axes of the cell that is given, where a distortion would double the primitive cell, the phonons are merely interpolated, so an instability there could be missed."]}, "run_times": {"this_property": ["r²SCAN single point, 2 runs (10 atoms): 8 s (80 k-points) and 16 s (648 k-points) on 4 vCPUs.", "r²SCAN relaxation (10 atoms, 288 k-points, 3 steps): 22 s on 4 vCPUs (Intel Xeon Platinum 8488C).", "r²SCAN DFPT electron–phonon coupling with its ground state, Boltzmann resistivity and Eliashberg equations (10 atoms, 324 k-points, 12-point q-mesh, 6,144-point fine k- and q-mesh): 6.0 h on 60 vCPUs (Intel Xeon).", "Together these used 357 vCPU-hours."]}}